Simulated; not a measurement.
{"formula": "Tl4Bi2S5", "space_group": "Pnma", "property": "relaxed structure and formation energy", "method": {"name": "r²SCAN+rVV10", "program": "dft"}, "notes": ["A learned potential took the relaxation's first steps, and DFT finished it. No distortion of lower symmetry was looked for, except any that an order of spins or orbitals brings, so the crystal may be unstable against one.", "The values with spin–orbit coupling rest on a further run, with no atom moved. All the others leave it out. In our tests on four compounds of Pb, formation energies lay 0.12 eV per atom below measured enthalpies on average without the coupling, and 0.03 below with it.", "The hull is built from a list of measured and predicted phases of these elements, in the same method. Most of those were relaxed by a learned potential and then loosely by DFT, which in a few left the potential's cell as it was.", "Without spin–orbit coupling, which lowers free atoms of Tl, Pb, Bi and Po, the cohesive energy is too high.", "A label such as Tl1 counts that element's sites, in the structure's order.", "The formation energy is relative to hcp Tl, rhombohedral Bi and orthorhombic S₈.", "Our list of phases has no other structure of this formula, so none was compared.", "Its band edges weren't searched for again with spin–orbit coupling, so its gap with that may be too wide. Its two gaps alone don't show whether spin–orbit coupling has inverted the bands.", "Without spin–orbit coupling, the gap in r²SCAN+rVV10 of a compound of Pb, Bi or Po can be far wider than the real one, as it is in PbTe and Bi₂Te₃.", "With spin–orbit coupling a gap in r²SCAN+rVV10 is usually too narrow, unless the bands are inverted, so it needn't be nearer the real one than the gap without."], "values": {"formation_energy_eV_per_atom": -0.49, "energy_above_hull_meV_per_atom": 0, "cohesive_energy_eV_per_atom": 3.21, "band_gap_eV": 1.1, "gap_is_direct": false, "least_direct_gap_eV": 1.23, "density_g_per_cm3": 7.75, "volume_Å3_per_atom": 27.2, "magnetic_order": "none", "formation_energy_with_spin_orbit_eV_per_atom": -0.386, "band_gap_with_spin_orbit_eV": 0.85, "least_direct_gap_with_spin_orbit_eV": 0.93, "dimensions_of_bonding": 3, "is_polar": false, "nearest_neighbours_Å": {"Bi–S": 2.65, "Tl–S": 2.88}, "neighbours": {"Tl1": "4 S (2 at 2.90, 1 at 3.06 and 1 at 3.08 Å) and 5 Tl (2 at 3.77, 2 at 3.78 and 1 at 3.86 Å)", "Tl2": "4 S (2 at 2.96, 1 at 3.16 and 1 at 3.27 Å) [TlS₄, all to one side, with angles of 84, 87 and 168°]", "Tl3": "5 S (1 at 2.88, 2 at 3.11 and 2 at 3.28 Å) and 4 Tl (2 at 3.77 and 2 at 3.85 Å)", "Tl4": "5 S (1 at 2.97, 2 at 3.09 and 2 at 3.13 Å) and 4 Tl (2 at 3.78 and 2 at 3.89 Å)", "Bi1 and Bi2": "6 S at 2.65 to 3.06 Å [BiS₆ octahedron, uneven bonds, angles 84 to 96°]", "S1": "1 Bi at 2.65 Å and 5 Tl (2 at 2.90, 1 at 3.06 and 2 at 3.11 Å)", "S2": "3 Bi (1 at 2.69 and 2 at 2.85 Å) and 3 Tl (1 at 3.08 and 2 at 3.13 Å)", "S3": "2 Tl at 2.96 Å and 4 Bi (2 at 2.96, 1 at 2.98 and 1 at 3.06 Å)", "S4 and S5": "2 Bi at 2.74 to 2.79 Å and 4 Tl at 2.88 to 3.28 Å"}, "lowest_mixture_of_other_formulas": [{"formula": "Tl3BiS3", "space_group": "P2_1/m", "share_of_atoms": 0.636, "formation_energy_eV_per_atom": -0.468, "structure_is_from": "Alexandria"}, {"formula": "TlBiS2", "space_group": "R-3m", "share_of_atoms": 0.364, "formation_energy_eV_per_atom": -0.502, "structure_is_from": "the Materials Project"}], "energy_above_that_mixture_meV_per_atom": -10}, "measured": ["Measured at an unlisted temperature: a = 16.760 Å, b = 4.090 Å and c = 17.396 Å (Julien-Pouzol et al., Acta Crystallographica B 35, 1313, 1979; COD 2107251). The relaxed volume is 0.4% larger. In the measured cell, the relaxed fractional coordinates put every atom within 0.05 Å of its measured place.", "Measured: volume 27.10 Å³/atom (diffraction)."], "structure": {"cell": {"a": 16.827, "b": 4.087, "c": 17.404}, "sites": [["Tl", "4c", 0.075, 0.25, 0.0825], ["Tl", "4c", 0.3044, 0.25, 0.0806], ["Tl", "4c", 0.3161, 0.25, 0.4338], ["Tl", "4c", 0.3152, 0.25, 0.7314], ["Bi", "4c", 0.0591, 0.25, 0.4114], ["Bi", "4c", 0.0709, 0.25, 0.7578], ["S", "4c", 0.0474, 0.25, 0.9085], ["S", "4c", 0.0463, 0.25, 0.2573], ["S", "4c", 0.0682, 0.25, 0.5823], ["S", "4c", 0.3169, 0.25, 0.2681], ["S", "4c", 0.3328, 0.25, 0.9013]], "relaxed_in": "r²SCAN+rVV10", "before_relaxation": {"source": "a measured one from the Crystallography Open Database", "space_group": "Pnma", "cell": {"a": 16.76, "b": 4.09, "c": 17.396}, "sites": [["Tl", "4c", 0.0753, 0.25, 0.0827], ["Tl", "4c", 0.3044, 0.25, 0.0814], ["Tl", "4c", 0.3147, 0.25, 0.4348], ["Tl", "4c", 0.3152, 0.25, 0.7309], ["Bi", "4c", 0.0589, 0.25, 0.4109], ["Bi", "4c", 0.0715, 0.25, 0.7591], ["S", "4c", 0.047, 0.25, 0.909], ["S", "4c", 0.049, 0.25, 0.257], ["S", "4c", 0.07, 0.25, 0.584], ["S", "4c", 0.316, 0.25, 0.27], ["S", "4c", 0.334, 0.25, 0.901]]}}, "notes_on_the_results": {"notes": ["Through its 4 to 5 S, each Tl shares edges with 0 to 5 Tl and 2 to 5 Bi, and corners with 5 to 8 Tl (Tl–S–Tl 73 to 176°) and 2 to 4 Bi. Through its 6 S, Bi1 shares edges with 6 Tl and 6 Bi, and corners with 5 Tl and 1 Bi (Bi–S–Bi 178°). Through its 6 S, Bi2 shares edges with 8 Tl and 4 Bi, and corners with 5 Tl and 1 Bi (Bi–S–Bi 178°).", "The relaxed crystal is itself among the listed phases, one from the Materials Project, and the Materials Project or the COD lists a sample in its space group.", "No moments survive from a start with parallel spins.", "The band gap is indirect, from Γ to the zone-boundary point k = (0, 0.5, 0.5). The least direct gap lies at the zone-boundary point k = (0, 0.5, 0.5). Here k is in the reciprocal axes of the conventional cell."], "on_the_method": {"known_error": "On compounds with a large volume per atom in our tests, it missed measured formation enthalpies by 0.06 eV per atom and volumes by 1.7% on average. Its competing phases and elements may have used any of our builds. Put on one zero, their energies agreed within 0.13 meV per atom in nine of ten, but about one magnetic run in fifty ended in another state."}}, "run_times": {"relaxation_and_ground_state": ["The learned potential PET-MAD, first guess at the structure, which DFT may not use (44 atoms): 13 s on 4 vCPUs (AMD EPYC).", "r²SCAN+rVV10 single point (44 atoms, 8 k-points, spin-polarised): 18 s on 16 vCPUs (AMD EPYC).", "r²SCAN+rVV10 single point (44 atoms, 6 k-points): 26 s on 4 vCPUs (AMD EPYC).", "r²SCAN+rVV10 relaxation, 2 runs (44 atoms): 26 s (8 k-points, 8 steps) and 57 s (40 k-points, 7 steps) on 16 vCPUs (AMD EPYC).", "r²SCAN+rVV10 single point with band energies, 2 runs (44 atoms, 8 k-points): 29 s (bands at 21 k-points) and 38 s (bands at 36 k-points) on 16 vCPUs (AMD EPYC).", "r²SCAN+rVV10+SOC single point with band energies (44 atoms, 6 k-points, bands at 13 k-points): 67 s on 16 vCPUs (AMD EPYC).", "Together these used 65 vCPU-minutes."]}}